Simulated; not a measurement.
{"material": "A free film of cubic (fluorite, Fm-3m) CeO2 with (100) faces, 6 layers of cations thick, at its crystal's own lattice, with 1 × (O added as a peroxide) on each face of the cell", "series": ["A free film of cubic (fluorite, Fm-3m) CeO2 with (100) faces, 6 layers of cations thick, at its crystal's own lattice, with both faces ended alike. What changes is the ending."], "method": "Plane-wave PAW DFT in VASP 6.6.1, with static nuclei and a 600 eV cutoff, on a neutral periodic film of Ce12O26 with 14 Å of vacuum and a dipole correction. It was cut from the crystal's r²SCAN+rVV10 structure (indexed on a cell of 5.427, 5.427 and 5.427 Å at 90.0°, 90.0° and 90.0°), with a face of 5.427 × 5.427 Å at 90.0°. Energies are on a 2×2 k-mesh that is shifted off Γ. Levels are on a 2×2 one with Γ, which can miss a band's edge, and so are HSE06's energies, as differences from r²SCAN+rVV10's. One-shot HSE06 is HSE06's energy and levels on r²SCAN+rVV10's orbitals, without self-consistency. There is no vibrational energy, substrate or electrode. The learned potential PET-MAD, with an electrostatic term of ours, relaxed 369 arrangements of a face on 1 cut of the crystal, with the inside held, and then 46 whole films. With its steps, r²SCAN+rVV10 relaxed 2 structures, and this is the lowest that keeps the phase. The others ended +0.05 eV from it. No larger cell was searched, and no other phase unless the film fell into it. Every atom was free, with no symmetry. The other functionals' values are single points on that structure and on its crystal's. By our own marks, a film keeps its phase if at most a twentieth of its middle layers' bonds break, as few are new, and as vectors they lie within 0.35 Å of the crystal's on average. A bond that moves by over 1.2 Å counts as broken.", "known_errors": ["We have no measured energy for this sort of ending.", "The crystals' ionisation energies in HSE06, one-shot or self-consistent, against 9 from photoemission on oxides and GaN: 7% off on average (our mark is 10%), and 3 are too large in size; the changes between them are 71% off (mark 50%), and 24 of 27 go the right way. This missed our marks.", "A search with twice the effort, from another seed, found a lower form, by over 0.02 J/m², in 3 of 34 films with an ending or moved ions that keep their phase. The largest gain was 0.09 J/m², or 8% of their mean surface energy.", "The records give the forms so found, but a film with no such start may have missed as much.", "In PBEsol, Quantum ESPRESSO's energies for each area differ from VASP's by 1.1% on average, in 82 of our bare films.", "On average over the 20 of our bare CeO2 films that had both, one-shot HSE06 differs from self-consistent HSE06 by 1.1% in the energy for each area, -0.05 eV (-0.7%) in the ionisation energy and +1.02 eV (+32.1%) in the gap."], "thickness_at_the_crystal's_density_nm": 1.63, "r²SCAN+rVV10_phase": "Of the 48 bonds that its middle has as cut, it has broken 0, and it has made 0 new. As vectors they lie 0.09 Å from the crystal's. The coordination there is 7.9. So it keeps its phase.", "energies": {"about": "The film's energy over that of its crystal and the gases, for the area of its two faces, so it's their mean. The cell takes up 1 O2, as free molecules at 0 K.", "surface_energy_J_per_m2": {"r²SCAN+rVV10": 1.683, "r²SCAN": 1.499, "PBEsol": 1.378, "LDA": 1.488, "one-shot HSE06": 1.447, "HSE06": 1.453, "spread_as_percent_of_the_main_value": 18}, "the_compound's_usual_phase": "cubic (fluorite, Fm-3m)", "the_film's_energy_over_that_phase's_crystal_and_the_gases_meV_per_cation": {"r²SCAN+rVV10": 515.7, "r²SCAN": 459.3, "PBEsol": 422.1, "LDA": 455.9, "one-shot HSE06": 443.2, "HSE06": 445.1}, "coverage": "3.40 × (O added as a peroxide) per nm²", "energy_of_the_change_from_the_bare_film_eV": {"for": "each (O added as a peroxide)", "r²SCAN+rVV10": -0.434, "r²SCAN": -0.32, "PBEsol": -0.48, "LDA": -0.781, "one-shot HSE06": -0.116, "HSE06": -0.147, "methods_agree_on_the_sign": "yes"}}, "r²SCAN+rVV10_stress": {"about": "The film's stress beyond its crystal's, as the mean of its two faces. It's positive where a face would shrink, and x is along the cell's first axis.", "surface_stress_N_per_m": {"xx": 1.04, "yy": 1.04, "xy": 3.31}}, "levels_eV": {"the_top's_vacuum_over_the_bottom's": {"r²SCAN+rVV10": 0.0, "r²SCAN": 0.0, "PBEsol": 0.0, "LDA": 0.0, "HSE06": 0.0}, "about_the_edges": "Against the vacuum beside each face. The film's own edges are its last filled and first empty levels, wherever in the film they lie. The crystal's edges are those of the bulk, placed by the mean potential at the middle layers' cations, so they leave out surface states and confinement.", "the_film's_own_edges": {"r²SCAN+rVV10": {"top": {"ionisation_energy": 6.89, "electron_affinity": 5.64}, "bottom": {"ionisation_energy": 6.89, "electron_affinity": 5.64}, "gap": 1.25}, "one-shot HSE06": {"top": {"ionisation_energy": 7.54, "electron_affinity": 3.93}, "bottom": {"ionisation_energy": 7.54, "electron_affinity": 3.93}, "gap": 3.61}, "HSE06": {"top": {"ionisation_energy": 7.65, "electron_affinity": 5.15}, "bottom": {"ionisation_energy": 7.65, "electron_affinity": 5.16}, "gap": 2.5}}, "the_crystal's_edges": {"r²SCAN+rVV10": {"top": {"ionisation_energy": 7.87, "electron_affinity": 5.68}, "bottom": {"ionisation_energy": 7.87, "electron_affinity": 5.68}, "gap": 2.19}, "one-shot HSE06": {"top": {"ionisation_energy": 8.44, "electron_affinity": 3.98}, "bottom": {"ionisation_energy": 8.44, "electron_affinity": 3.98}, "gap": 4.46}, "HSE06": {"top": {"ionisation_energy": 8.72, "electron_affinity": 5.21}, "bottom": {"ionisation_energy": 8.72, "electron_affinity": 5.21}, "gap": 3.51}}, "change_in_the_crystal's_ionisation_energy_from_the_bare_film_as_the_faces'_mean": {"r²SCAN+rVV10": 0.3, "one-shot HSE06": 0.31, "HSE06": 0.42, "methods_agree_on_the_sign": "yes"}, "a_triplet's_energy_over_this_state_in_r²SCAN+rVV10": "about 1.8. "}, "r²SCAN+rVV10_structure": {"about": "Coordinations are Hoppe's effective ones, with their weighted bond lengths. An anion's charge is Bader's, with its hydrogens'. A face's anions are those down to 1.2 Å under its outer layer of cations.", "space_group_within_0.05_A": "P2/c", "its_cut_leaves_two_like_faces": true, "the_crystal": {"coordination": 8.0, "bond_A": 2.35, "bader_charge_e": 2.38, "anions": ["8 O on 4 cations at 2.35 Å, -1.19 e"]}, "layers_of_cations_from_the_top": {"coordination": [6.4, 7.7, 7.9, 7.9, 7.7, 6.4], "bond_A": [2.296, 2.34, 2.347, 2.347, 2.34, 2.296], "bader_charge_e": [2.34, 2.38, 2.38, 2.38, 2.38, 2.34]}, "spacings_between_them_A": [2.721, 2.72, 2.716, 2.72, 2.721], "their_changes_from_the_crystal's_percent": [0.3, 0.3, 0.1, 0.3, 0.3], "each_face's_anions_and_any_foreign_ones_inside": {"top": ["1 O on 2 cations at 2.14 Å, -1.08 e", "2 O on 4 cations at 2.36 Å, -1.22 e", "2 O of a peroxide on 2 cations at 2.39 Å, -0.59 e"], "bottom": ["1 O on 2 cations at 2.14 Å, -1.08 e", "2 O on 4 cations at 2.36 Å, -1.22 e", "2 O of a peroxide on 2 cations at 2.39 Å, -0.59 e"]}, "cell_A": [[5.427, 0.0, 0.0], [0.0, 5.427, 0.0], [0.0, 0.0, 29.9]], "fractional_positions": {"O": "0.3439 0.6521 0.7658; 0.1555 0.8404 0.7658; 0.7498 0.2460 0.7622; 0.7500 0.7461 0.6884; 0.2499 0.2463 0.6884; 0.2500 0.7463 0.6768; 0.7499 0.2461 0.6760; 0.7499 0.7468 0.5941; 0.2499 0.2467 0.5941; 0.2500 0.7468 0.5880; 0.7500 0.2468 0.5877; 0.7500 0.7474 0.5025; 0.2500 0.2474 0.5023; 0.2499 0.7475 0.4977; 0.7499 0.2475 0.4976; 0.7499 0.7480 0.4124; 0.2499 0.2480 0.4120; 0.2499 0.7480 0.4060; 0.7499 0.2480 0.4059; 0.7499 0.7483 0.3241; 0.2498 0.2483 0.3232; 0.2498 0.7485 0.3117; 0.7497 0.2483 0.3117; 0.7490 0.7491 0.2378; 0.1547 0.3434 0.2343; 0.3431 0.1551 0.2342", "Ce": "0.5063 0.0024 0.7275; 0.9937 0.4898 0.7274; 0.4985 0.4980 0.6364; 0.0015 0.9950 0.6364; 0.9996 0.4966 0.5454; 0.5002 0.9976 0.5454; 0.9996 0.9972 0.4546; 0.5003 0.4982 0.4546; 0.4983 0.9997 0.3636; 0.0013 0.4966 0.3636; 0.9934 0.9922 0.2726; 0.5059 0.5048 0.2726"}}, "run_times": ["a crystal's r²SCAN+rVV10 relaxation in VASP, with steps from PET-MAD (12 atoms): 352 s on 16 vCPUs (AMD EPYC).", "a search of the faces with the learned potential PET-MAD, 5 runs (36 to 38 atoms): 146 to 826 s each on 16 vCPUs (AMD EPYC, Intel Xeon).", "a film's r²SCAN+rVV10 relaxation in VASP, with steps from PET-MAD, 7 runs (36 to 38 atoms): 1,017 to 2,206 s each on 16 vCPUs (AMD EPYC, Intel Xeon).", "relaxations with the learned potential PET-MAD, 2 runs (36 to 38 atoms): 26 to 37 s each on 8 vCPUs (AMD EPYC).", "a film's single points in VASP, in r²SCAN+rVV10, r²SCAN, PBEsol and the LDA, with Bader's charges by critic2, 2 runs (36 to 38 atoms): 908 to 1,129 s each on 16 vCPUs (AMD EPYC).", "a film's r²SCAN+rVV10 single point in VASP, as a triplet (38 atoms): 1,664 s on 16 vCPUs (AMD EPYC).", "a film's one-shot HSE06 single point in VASP, after one in r²SCAN+rVV10, 2 runs (36 to 38 atoms): 349 to 619 s each on 16 vCPUs (AMD EPYC, Intel Xeon).", "a film's HSE06 single point in VASP, after one in r²SCAN+rVV10, 2 runs (36 to 38 atoms): 1,993 to 4,225 s each on 32 vCPUs (AMD EPYC, Intel Xeon).", "a crystal's single points in VASP, in r²SCAN+rVV10, r²SCAN, PBEsol and the LDA, with Bader's charges by critic2 (12 atoms): 243 s on 8 vCPUs (AMD EPYC).", "a crystal's one-shot HSE06 single point in VASP, after one in r²SCAN+rVV10, 2 runs (12 atoms): 156 to 158 s each on 8 vCPUs (AMD EPYC).", "a crystal's HSE06 single point in VASP, after one in r²SCAN+rVV10 (12 atoms): 1,001 s on 16 vCPUs (AMD EPYC).", "a crystal's single points in VASP, in r²SCAN+rVV10, r²SCAN, PBEsol and the LDA, with Bader's charges by critic2 (12 atoms): 230 s on 16 vCPUs (AMD EPYC).", "a crystal's HSE06 single point in VASP, after one in r²SCAN+rVV10 (12 atoms): 1,043 s on 32 vCPUs (AMD EPYC).", "a molecule's r²SCAN+rVV10 relaxation in VASP, with steps from PET-MAD, and its single points in the other functionals (2 atoms): 832 s on 16 vCPUs (AMD EPYC)."]}